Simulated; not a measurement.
{"formula": "V2FeGe", "space_group": "Ama2", "property": "electric field gradients and quadrupole couplings", "method": {"name": "r²SCAN", "program": "dft", "known_error": "In our tests on 74 crystals, none a known magnet or with a U, 83 quadrupole couplings lay typically 10% from the measured ones, but small ones can be far off, and in four salts with nearly degenerate d orbitals Fe's Mössbauer splittings were mostly 1.6 to 3 times too large."}, "notes": ["The gradients are for atoms at rest. Vzz is the tensor's principal value of largest size. A coupling is the size of eQVzz/h, for the isotope's tabulated quadrupole moment Q (Stone, IAEA, INDC(NDS)-0833, 2021). A site's number counts its element's sites in the structure's order.", "The gradients are those of the magnetic state, whose order, uneven filling of the orbitals or slight distortion can give a site a gradient or an asymmetry that the structure's symmetry forbids. Where it makes a site's atoms differ, the largest is given. An NQR line leaves out the hyperfine field of that order, which would split it.", "The remaining notes are on the crystal's structure and ground state.", "r²SCAN puts the magnetic metals Cr, Fe and Co too low in energy beside many of their compounds, so one that has been made can seem unstable, most of all where that element is among its competing phases.", "r²SCAN can give a metal moments that are too large, or that the real one lacks, and can choose the wrong order."], "caution": "Some of these results are doubtful; see the notes after them.", "structure": {"cell": {"a": 4.634, "b": 6.624, "c": 6.631}, "sites": [["V", "4a", 0, 0, 0], ["V", "4b", 0.25, 0.1194, 0.3711], ["Fe", "4b", 0.25, 0.3725, 0.1153], ["Ge", "4b", 0.25, 0.2452, 0.7449]], "relaxed_in": "r²SCAN", "starting_structure": "a calculated one from the Materials Project"}, "values": {"sites": {"V1": {"Vzz_1e21_V_per_m2": -1.14, "asymmetry": 0.79, "Vzz_axis": "at 35° to its shortest bond (to V)", "isotope": "51V", "quadrupole_coupling_size_MHz": 1.43, "highest_NQR_line_MHz": 0.286}, "V2": {"Vzz_1e21_V_per_m2": -1.24, "asymmetry": 0.61, "Vzz_axis": "along b", "isotope": "51V", "quadrupole_coupling_size_MHz": 1.56, "highest_NQR_line_MHz": 0.322}, "Fe": {"Vzz_1e21_V_per_m2": -1.9, "asymmetry": 0.5}, "Ge": {"Vzz_1e21_V_per_m2": -2.92, "asymmetry": 0.9, "isotope": "73Ge", "quadrupole_coupling_size_MHz": 13.8, "highest_NQR_line_MHz": 2.15}}}, "ground_state": {"method": "r²SCAN", "program": "dft", "energy_above_hull_meV_per_atom": 70, "magnetic_order": "antiferromagnetic"}, "notes_on_the_results": {"notes": ["By Löwdin's projections, V1's d orbitals hold 4.09 electrons, and dxy + dx²−y² − (dxz + dyz)/2 − dz² is −0.16, with z along the axis of Vzz; V2's d orbitals hold 4.05 electrons, and dxy + dx²−y² − (dxz + dyz)/2 − dz² is −0.04, with z along the axis of Vzz. These counts move charge from anions to cations, so they compare only between sites with like neighbours, and to about 0.03 electron. A positive imbalance makes Vzz more positive, but uneven p orbitals, which aren't counted, often outweigh it.", "At Fe and Ge, a coarser mesh of k-points may change the gradient by up to a quarter, or by 0.04 × 10²¹ V/m² where it is small.", "Where the asymmetry is near 1, Vzz's sign and axis say little."]}, "run_times": {"this_property": ["r²SCAN single point with electric field gradients, 2 runs (16 atoms, spin-polarised): 61 s (432 k-points) and 98 s (882 k-points) on 16 vCPUs (AMD EPYC).", "r²SCAN single point (16 atoms, 432 k-points, spin-polarised): 74 s on 16 vCPUs (AMD EPYC).", "Together these used 62 vCPU-minutes."]}}